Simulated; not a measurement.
{"formula": "NaLa(CO3)2", "space_group": "Pmc2_1", "property": "Raman spectrum", "method": {"name": "harmonic modes at Γ, from force constants, Born charges and Raman tensors by perturbation theory in r²SCAN, with Placzek's formula for a powder's areas at 532 nm and 300 K, off resonance", "program": "The DFT code, with our own scripts for the modes, their symmetries and their areas", "known_error": "In our tests on 40 insulators, half of 110 measured Raman lines were met within 1.4%, and nine in ten within 7%; the line of largest area was the one that is measured strongest in 8 of 10 crystals (whose spectra we took from memory), and no efficiency was set against a measured one."}, "notes": ["Strongest means of largest area. Widths aren't calculated, and a narrow line may stand taller.", "Only a few kinds of bond are examined in naming a mode's motion, so it may also stretch others.", "Stability away from Γ wasn't calculated.", "The remaining notes are on the crystal's structure and ground state.", "The gap in r²SCAN is typically 20 to 30% too narrow, by our tests."], "caution": "Some of these results are doubtful; see the notes after them.", "values": {"lines_allowed_by_symmetry": 57, "strongest_line_cm-1": 251, "strongest_line_percent_of_area": 9, "strongest_line_efficiency_1e-9_per_cm_per_sr": 21, "total_efficiency_1e-9_per_cm_per_sr": 220, "lines": [{"frequency_cm-1": 97, "symmetry": "A2", "area_percent_of_strongest": 33, "kinetic_energy_and_motion": "La 84%"}, {"frequency_cm-1": 105, "symmetry": "A1", "area_percent_of_strongest": 36, "kinetic_energy_and_motion": "Na 39%, La 36%, O 20%"}, {"frequency_cm-1": 114, "symmetry": "B2", "area_percent_of_strongest": 13, "kinetic_energy_and_motion": "O 73%, La 25%; turns CO₃ groups"}, {"frequency_cm-1": 114, "symmetry": "A2", "area_percent_of_strongest": 23, "kinetic_energy_and_motion": "O 81%; turns CO₃ groups"}, {"frequency_cm-1": 117, "symmetry": "A1", "area_percent_of_strongest": 10, "kinetic_energy_and_motion": "La 48%, Na 27%, O 21%"}, {"frequency_cm-1": 128, "symmetry": "B1", "area_percent_of_strongest": 4, "kinetic_energy_and_motion": "O 48%, Na 20%, La 19%; shifts CO₃ groups"}, {"frequency_cm-1": 145, "symmetry": "B1", "area_percent_of_strongest": 6, "kinetic_energy_and_motion": "O 92%; turns CO₃ groups"}, {"frequency_cm-1": 147, "symmetry": "B2", "area_percent_of_strongest": 2, "kinetic_energy_and_motion": "Na 82%"}, {"frequency_cm-1": 147, "symmetry": "A1", "area_percent_of_strongest": "<1", "kinetic_energy_and_motion": "Na 62%, O 23%"}, {"frequency_cm-1": 149, "symmetry": "A2", "area_percent_of_strongest": 6, "kinetic_energy_and_motion": "O 73%, Na 17%"}, {"frequency_cm-1": 165, "symmetry": "A1", "area_percent_of_strongest": 16, "kinetic_energy_and_motion": "O 54%, La 30%; shifts CO₃ groups"}, {"frequency_cm-1": 166, "symmetry": "B1", "area_percent_of_strongest": 7, "kinetic_energy_and_motion": "O 94%; turns CO₃ groups"}, {"frequency_cm-1": 174, "symmetry": "B2", "area_percent_of_strongest": 17, "kinetic_energy_and_motion": "O 51%, La 36%"}, {"frequency_cm-1": 182, "symmetry": "A2", "area_percent_of_strongest": 10, "kinetic_energy_and_motion": "O 78%; shifts CO₃ groups"}, {"frequency_cm-1": 186, "symmetry": "B1", "area_percent_of_strongest": 24, "kinetic_energy_and_motion": "O 63%, La 26%; shifts CO₃ groups"}, {"frequency_cm-1": 187, "symmetry": "B2", "area_percent_of_strongest": 18, "kinetic_energy_and_motion": "La 54%, O 35%"}, {"frequency_cm-1": 195, "symmetry": "A1", "area_percent_of_strongest": 37, "kinetic_energy_and_motion": "O 69%; shifts CO₃ groups"}, {"frequency_cm-1": 199, "symmetry": "A2", "area_percent_of_strongest": "<1", "kinetic_energy_and_motion": "O 91%; turns CO₃ groups"}, {"frequency_cm-1": 210, "symmetry": "A1", "area_percent_of_strongest": 32, "kinetic_energy_and_motion": "O 73%; shifts CO₃ groups"}, {"frequency_cm-1": 212, "symmetry": "A2", "area_percent_of_strongest": "<1", "kinetic_energy_and_motion": "O 77%, Na 22%; turns CO₃ groups"}, {"frequency_cm-1": 214, "symmetry": "B2", "area_percent_of_strongest": 34, "kinetic_energy_and_motion": "O 77%; stretches La–O"}, {"frequency_cm-1": 220, "symmetry": "B1", "area_percent_of_strongest": 17, "kinetic_energy_and_motion": "O 99%; turns CO₃ groups"}, {"frequency_cm-1": 223, "symmetry": "B2", "area_percent_of_strongest": 23, "kinetic_energy_and_motion": "O 56%, Na 28%; shifts CO₃ groups"}, {"frequency_cm-1": 234, "symmetry": "A1", "area_percent_of_strongest": 33, "kinetic_energy_and_motion": "O 78%, Na 15%; turns CO₃ groups"}, {"frequency_cm-1": 241, "symmetry": "A2", "area_percent_of_strongest": 4, "kinetic_energy_and_motion": "O 61%, Na 38%; turns CO₃ groups"}, {"frequency_cm-1": 246, "symmetry": "B2", "area_percent_of_strongest": 37, "kinetic_energy_and_motion": "O 59%, Na 16%; shifts CO₃ groups"}, {"frequency_cm-1": 251, "symmetry": "A1", "area_percent_of_strongest": 98, "kinetic_energy_and_motion": "O 78%; shifts CO₃ groups"}, {"frequency_cm-1": 251, "symmetry": "B1", "area_percent_of_strongest": 100, "kinetic_energy_and_motion": "O 65%, Na 32%"}, {"frequency_cm-1": 254, "symmetry": "B2", "area_percent_of_strongest": 23, "kinetic_energy_and_motion": "Na 44%, O 44%"}, {"frequency_cm-1": 261, "symmetry": "B1", "area_percent_of_strongest": 42, "kinetic_energy_and_motion": "O 69%, Na 28%; turns CO₃ groups"}, {"frequency_cm-1": 261, "symmetry": "A2", "area_percent_of_strongest": "<1", "kinetic_energy_and_motion": "O 88%; turns CO₃ groups"}, {"frequency_cm-1": 279, "symmetry": "A1", "area_percent_of_strongest": 34, "kinetic_energy_and_motion": "O 70%, Na 25%; turns CO₃ groups"}, {"frequency_cm-1": 321, "symmetry": "B2", "area_percent_of_strongest": 9, "kinetic_energy_and_motion": "O 84%; stretches La–O"}, {"frequency_cm-1": 658, "symmetry": "B1", "area_percent_of_strongest": 1, "kinetic_energy_and_motion": "O 92%; bends CO₃ groups"}, {"frequency_cm-1": 659, "symmetry": "A2", "area_percent_of_strongest": 1, "kinetic_energy_and_motion": "O 92%; bends CO₃ groups"}, {"frequency_cm-1": 680, "symmetry": "B2", "area_percent_of_strongest": "<1", "kinetic_energy_and_motion": "O 93%; bends CO₃ groups"}, {"frequency_cm-1": 685, "symmetry": "A1", "area_percent_of_strongest": 9, "kinetic_energy_and_motion": "O 92%; bends CO₃ groups"}, {"frequency_cm-1": 716, "symmetry": "A2", "area_percent_of_strongest": 17, "kinetic_energy_and_motion": "O 92%; bends CO₃ groups"}, {"frequency_cm-1": 719, "symmetry": "B1", "area_percent_of_strongest": 18, "kinetic_energy_and_motion": "O 92%; bends CO₃ groups"}, {"frequency_cm-1": 741, "symmetry": "B2", "area_percent_of_strongest": 4, "kinetic_energy_and_motion": "O 92%; bends CO₃ groups"}, {"frequency_cm-1": 741, "symmetry": "A1", "area_percent_of_strongest": 20, "kinetic_energy_and_motion": "O 90%; bends CO₃ groups"}, {"frequency_cm-1": 844, "symmetry": "A1", "area_percent_of_strongest": "<1", "kinetic_energy_and_motion": "C 79%, O 21%; bends CO₃ groups"}, {"frequency_cm-1": 858, "symmetry": "B2", "area_percent_of_strongest": "<1", "kinetic_energy_and_motion": "C 77%, O 23%; bends CO₃ groups"}, {"frequency_cm-1": 863, "symmetry": "A1", "area_percent_of_strongest": 2, "kinetic_energy_and_motion": "C 78%, O 22%; bends CO₃ groups"}, {"frequency_cm-1": 872, "symmetry": "B2", "area_percent_of_strongest": "<1", "kinetic_energy_and_motion": "C 77%, O 23%; bends CO₃ groups"}, {"frequency_cm-1": 1088, "symmetry": "A1", "area_percent_of_strongest": 33, "kinetic_energy_and_motion": "O 100%; stretches C–O symmetrically"}, {"frequency_cm-1": 1089, "symmetry": "B2", "area_percent_of_strongest": 6, "kinetic_energy_and_motion": "O 100%; stretches C–O symmetrically"}, {"frequency_cm-1": 1097, "symmetry": "B2", "area_percent_of_strongest": 19, "kinetic_energy_and_motion": "O 99%; stretches C–O symmetrically"}, {"frequency_cm-1": 1098, "symmetry": "A1", "area_percent_of_strongest": 80, "kinetic_energy_and_motion": "O 99%; stretches C–O symmetrically"}, {"frequency_cm-1": 1425, "symmetry": "B1", "area_percent_of_strongest": 9, "kinetic_energy_and_motion": "C 75%, O 25%; stretches C–O antisymmetrically"}, {"frequency_cm-1": 1429, "symmetry": "A2", "area_percent_of_strongest": "<1", "kinetic_energy_and_motion": "C 75%, O 25%; stretches C–O antisymmetrically"}, {"frequency_cm-1": 1440, "symmetry": "B2", "area_percent_of_strongest": 6, "kinetic_energy_and_motion": "C 74%, O 26%; stretches C–O antisymmetrically"}, {"frequency_cm-1": 1441, "symmetry": "A1", "area_percent_of_strongest": 5, "kinetic_energy_and_motion": "C 73%, O 27%; stretches C–O antisymmetrically"}, {"frequency_cm-1": 1445, "symmetry": "A1", "area_percent_of_strongest": 68, "kinetic_energy_and_motion": "C 72%, O 28%; stretches C–O antisymmetrically"}, {"frequency_cm-1": 1450, "symmetry": "A2", "area_percent_of_strongest": 8, "kinetic_energy_and_motion": "C 71%, O 29%; stretches C–O antisymmetrically"}, {"frequency_cm-1": 1481, "symmetry": "B1", "area_percent_of_strongest": 4, "kinetic_energy_and_motion": "C 72%, O 28%; stretches C–O antisymmetrically"}, {"frequency_cm-1": 1504, "symmetry": "B2", "area_percent_of_strongest": "<1", "kinetic_energy_and_motion": "C 72%, O 28%; stretches C–O antisymmetrically"}], "optical_modes_by_where_symmetry_allows_them": {"Raman": "12A2", "Raman and infrared": "17A1 + 11B1 + 17B2"}, "mean_electronic_permittivity": 2.91}, "structure": {"cell": {"a": 5.171, "b": 6.439, "c": 7.188}, "sites": [["Na", "2a", 0, 0.0231, 0], ["La", "2b", 0.5, 0.365, 0.2986], ["C", "2a", 0, 0.4675, 0.969], ["C", "2b", 0.5, 0.0863, 0.7161], ["O", "2a", 0, 0.3557, 0.3866], ["O", "2b", 0.5, 0.2673, 0.6385], ["O", "4c", 0.2174, 0.3788, 0.0049], ["O", "4c", 0.288, 0.0081, 0.2527]], "relaxed_in": "r²SCAN", "starting_structure": "a calculated one from the Materials Project"}, "ground_state": {"method": "r²SCAN", "program": "dft", "energy_above_hull_meV_per_atom": 0, "magnetic_order": "none"}, "notes_on_the_results": {"notes": ["The line at 251 cm⁻¹ is 98% as strong as the strongest, so a small error could make them change places.", "A spectrum might not resolve the strongest and the line at 250.7 cm⁻¹. As one line, they would have an efficiency of 41.4 × 10⁻⁹ per cm and steradian, but only vibrations that symmetry makes equal count as one line here.", "In the vibration at 251 cm⁻¹, with the largest move of an atom taken as 0.1 Å, the first-order changes of length include −0.11 to +0.11 Å for Na–O (2.33 to 2.57 Å long, and changing most at 2.35) and −0.08 to +0.08 Å for La–O (2.52 to 2.66 Å long, and changing most at 2.57).", "For the three strongest lines, the sites with at least 15% of the kinetic energy are: O3 (45%) and Na (32%) in the B1 line at 251 cm⁻¹; O2 (32%), O4 (23%) and O3 (20%) in the A1 line at 251 cm⁻¹; O4 (58%) and O2 (33%) in the A1 line at 1098 cm⁻¹. An element's sites are numbered in the structure's order.", "Polar modes are given at their transverse frequencies, with only the Raman area that is scattered within about 15 cm⁻¹ of those. Their longitudinal and oblique waves scatter at other frequencies, up to 1560 cm⁻¹, and are left out of the lines, the total and the shares."]}, "run_times": {"this_property": ["r²SCAN DFPT Γ-point phonons, permittivity and Born charges with their ground state (20 atoms, 48 k-points, further k-points of its own for the field's response): 41 s on 16 vCPUs (AMD EPYC).", "r²SCAN DFPT Raman tensors and χ⁽²⁾ with their ground state (20 atoms, 3×3×3 k-mesh, 36-point k-mesh for the density and further k-points of its own for the field's response): 44 s on 16 vCPUs (AMD EPYC).", "Together these used 23 vCPU-minutes."]}}